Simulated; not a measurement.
{"formula": "CsSbH2Cl8", "space_group": "P-1", "property": "point defect", "of": {"defect": "S on Cl's site", "site": ["Cl", "2i", 0.4527, 0.2182, 0.1073]}, "method": {"name": "r²SCAN+rVV10 supercell at one k-point, searched from several starting structures in PBEsol, corrected for its size, and set against HSE06's band edges", "program": "VASP 6.6.1, with our DFT code for the band edges and the permittivity, and pydefect 0.10.1 for the correction", "known_error": "Twenty-four acceptors' levels were 0.26 eV from measured ones on average, and mostly too deep; formation energies were 0.5 eV off for Schottky and Frenkel pairs, nearly all in halides, and a like calculation of neutral oxygen vacancies was 0.8 eV off."}, "notes": ["Charges from +3 to −1 were calculated, in a supercell of 48 atoms whose images lie 10.8 Å apart. There, at one mean-value k-point, away from Γ, VASP relaxed 15 defect structures with PBEsol, and then, with r²SCAN+rVV10, the best at each charge that the defect held. A relaxation stops, often at its first step in the second functional, once it is predicted to gain under 4 meV more in the first or 8 meV in the second, and that gain is counted. One that runs out of steps may have up to 50 meV left. The size correction (after Kumagai and Oba) uses a static permittivity of 4.1 to 5.5 by axis. Of three sites it is on the one that is lowest at a charge of −1, by 0.40 and 0.67 eV in PBEsol. Its other charges were started only there, and on another site its levels may differ. Of the four sites that Cl has, only three were calculated.", "Only the nearest neighbours are listed, so longer bonds may be left out.", "The remaining notes are on the crystal's structure and ground state.", "The gap of a halide in r²SCAN+rVV10 is typically 25 to 35% too narrow, by our tests."], "caution": "Some of these results are doubtful; see the notes after them.", "values": {"stable_charges": null, "transition_levels": null, "formation_energy_with_fermi_level_at_valence_band_top_eV": null, "formation_energy_with_fermi_level_in_mid_gap_eV": null}, "structure": {"cell": {"a": 6.291, "b": 6.366, "c": 8.009, "alpha": 75.46, "beta": 82.4, "gamma": 81.78}, "sites": [["Cs", "1a", 0, 0, 0], ["Sb", "1g", 0, 0.5, 0.5], ["H", "2i", 0.3918, 0.1917, 0.2722], ["Cl", "2i", 0.1089, 0.5453, 0.7629], ["Cl", "2i", 0.2154, 0.1492, 0.5417], ["Cl", "2i", 0.3016, 0.6706, 0.3413], ["Cl", "2i", 0.4527, 0.2182, 0.1073]], "relaxed_in": "r²SCAN+rVV10", "starting_structure": "a calculated one from the Alexandria database"}, "ground_state": {"method": "r²SCAN+rVV10", "program": "our DFT code", "energy_above_hull_meV_per_atom": 10, "magnetic_order": "none"}, "notes_on_the_results": {"notes": ["The band edges are HSE06's, by our DFT code, 3.4 eV apart. Aligned by the mean electrostatic potential, HSE06's valence-band top lies 0.62 eV below r²SCAN+rVV10's, and its conduction-band bottom 0.31 eV above r²SCAN+rVV10's, whose gap is 2.46 eV with the supercell's settings. These values leave out spin–orbit coupling, which hardly changes the ground state's gap. Unless it is said below, a deep level stays put while those edges move, so its depth changes by that edge's shift.", "The defect's levels aren't settled, since at a charge of +3 the whole cell rearranged. Started from the same rearrangement, the perfect supercell gains nothing that matters in PBEsol, so the rearrangement is the defect's own, and reaches too far for this cell.", "The study goes on without counting those runs of the defect, so none of the numbers below is settled. That leaves no calculated state at a charge of +3, though one there may be stable. It may lie far lower, so any formation energy below may be far too high, and any charge beyond those that were calculated is a guess. As the Fermi level rises through the gap, the defect's charge goes from +2 to +1, then 0, then −1. (+2/+1) lies 0.28 eV above the valence-band top and 3.11 eV below the conduction-band bottom. (+1/0) lies 2.00 eV above the valence-band top and 1.40 eV below the conduction-band bottom. (0/−1) lies 2.36 eV above the valence-band top and 1.03 eV below the conduction-band bottom. A missing state could only deepen the acceptor level.", "At a charge of −1, it has 1 H at 1.35 Å, where Cl had 1 H at 1.30 Å, and lies 0.5 Å off the site, and one Cl atom has moved 1.2 Å towards the defect's site. At a charge of 0, with one unpaired electron and 94% of the atoms' spin on one Sb and four Cl, it has 1 H at 1.36 Å, where Cl had 1 H at 1.30 Å, and lies 0.6 Å off the site, and one Cl atom has moved 1.1 Å towards the defect's site. At a charge of +1, it has 1 H at 1.35 Å, where Cl had 1 H at 1.30 Å, and lies 0.9 Å off the site, and one Cl atom has moved 0.9 Å towards the defect's site. At a charge of +2, with one unpaired electron and 83% of the atoms' spin on one S and one Cl, it has 1 H at 1.37 Å, where Cl had 1 H at 1.30 Å, and lies 1.6 Å off the site, and 2 H atoms have moved 1.2 to 1.3 Å off their sites.", "Formation energy, not settled: 1.25 eV with the Fermi level in mid-gap (−0.73 eV at the valence-band top and 0.51 eV at the conduction-band bottom), with chemical potentials, counted from the elements at 0 K, of 0.00 eV for S and −0.84 eV for Cl, in equilibrium with elemental S, solid HCl from the Materials Project, solid CsSbCl₆ from the Materials Project, solid CsSb₄Cl₁₃ (structure by analogy) and solid Cs₃Sb₂Cl₉ from the Materials Project. By these energies the crystal can't form from Cl₂ and H₂ at 1000 K and 1 bar (−1.20 eV for Cl and −0.71 eV for H), so, of the growths that its competing phases allow, the one that needs the least of those gases is taken, whether or not it is the best. Where the energy is below zero, the defect would form until it had moved the Fermi level. These energies put the crystal 10 meV per atom above its competing phases of other formulas, which is within the functional's error, so it is taken as level with them, which narrows the chemical potentials' range or fixes them.", "At a charge of −1 the defect can capture a hole from the valence-band top, which frees 2.36 eV. Its luminescence isn't settled, since its levels aren't, so these numbers are only for information. The atoms then move, by 4.8 amu^½ Å in mass-weighted distance, and give 0.70 eV to phonons, so the emission peaks at 1.67 eV. Of that relaxation, 0.15 eV is the correction for the cell's size, mostly for the ions' polarisation beyond it. The motion and its forces are only those within the cell. By the forces that set off that motion, the phonons' mean energy is 39 meV, and so the Huang–Rhys factor is 18. That makes the band 0.39 eV wide at half its height in the cold, and 0.49 eV at 300 K. The two states' parabolas cross 1.00 eV up, which is the classical barrier to capture without light. Any error in HSE06's gap passes into these energies.", "At a charge of +3 at least one starting structure didn't settle, or rearranged the whole cell, and is left out. That near the valence-band top, and at so high a charge, (+2/+1) may not lie in the gap at all, given the error of the correction for the cell's size.", "These further numbers aren't settled. A state at a charge of +3 isn't counted, since the whole cell rearranged. If it is counted, then by r²SCAN+rVV10's own states, at +3, +2, +1, 0 and −1, (+3/+1) lies 0.50 eV above the valence-band top."]}, "run_times": {"this_property": ["Our DFT code, r²SCAN single point (12 atoms, 45 k-points): 7 s on 4 vCPUs (AMD EPYC).", "Our DFT code, r²SCAN single point (12 atoms, 144 k-points): 7 s on 16 vCPUs (AMD EPYC).", "Our DFT code, r²SCAN single point with band energies, 2 runs (12 atoms, 45 k-points): 6 s (bands at 145 k-points) and 8 s (bands at 67 k-points) on 16 vCPUs.", "Our DFT code, r²SCAN single point with band energies, 2 runs (12 atoms): 24 s (45 k-points, bands at 30 k-points) and 31 s (75 k-points, bands at 4 k-points) on 4 vCPUs (Intel Xeon).", "Our DFT code, HSE06 single point with band energies (12 atoms, 45 k-points, bands at 6 k-points): 2.8 min on 16 vCPUs (Intel Xeon).", "Our DFT code, r²SCAN DFPT Γ-point phonons, permittivity and Born charges with their ground state (12 atoms, 60 k-points, further k-points of its own for the field's response): 40 s on 16 vCPUs (AMD EPYC).", "pydefect, finite-size charge corrections, 18 runs: 2 to 4 s each on 4 vCPUs (AMD EPYC), summing to 44 s.", "Its runs, timed or not, include those on the perfect crystal, and any on an element, but not those behind its hull of competing phases."]}}